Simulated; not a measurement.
{"formula": "Ba3ScNp2O9", "space_group": "Cm", "property": "band gap", "method": {"name": "HSE06, without phonons or spin–orbit coupling", "program": "dft", "known_error": "We have no test on such magnets, and in our tests on four magnetic dioxides of actinides HSE06 missed the measured gap by 0.3 eV on average."}, "notes": ["The least direct gap is taken within one spin.", "HSE06 with spin–orbit coupling isn't set up here for magnets.", "Spin–orbit coupling, which is left out, splits a partly filled f shell, and may change this gap markedly.", "Coordinates of k are in the reciprocal axes of the conventional cell.", "The remaining notes are on the crystal's structure and ground state.", "A partly filled 5f shell has several states in r²SCAN, and a calculation can end in one that is up to 0.1 eV per atom above the lowest, with another gap and another ranking of the magnetic orders. An order of the 5f electrons can distort a crystal far more here than it really does: in our tests it strained a cubic one by 3.5%.", "The ground state's moments on neptunium are the spins alone, without the orbital moments that spin–orbit coupling brings. The real moments on neptunium, and their order, may be quite different, or they may vanish.", "r²SCAN puts the filled 5f levels of neptunium too high and the empty ones too low, so the real gap may be much wider than r²SCAN's, as it was by 1.5 to 2 eV in our tests of three dioxides.", "r²SCAN can choose the wrong magnetic order, or give one to a crystal that really has none."], "caution": "Some of these results are doubtful; see the notes after them.", "structure": {"cell": {"a": 10.546, "b": 6.072, "c": 7.482, "beta": 90.35}, "sites": [["Ba", "2a", 0, 0, 0], ["Ba", "2a", 0.331, 0, 0.3109], ["Ba", "2a", 0.6644, 0, 0.6558], ["Sc", "2a", 0.6638, 0, 0.1578], ["Np", "2a", 0.0005, 0, 0.4805], ["Np", "2a", 0.3327, 0, 0.8298], ["O", "2a", 0.1846, 0, 0.6385], ["O", "2a", 0.4871, 0, 0.0042], ["O", "2a", 0.8265, 0, 0.3154], ["O", "4b", 0.0823, 0.2547, 0.3131], ["O", "4b", 0.2368, 0.2513, 0.9798], ["O", "4b", 0.4297, 0.2455, 0.6725]], "relaxed_in": "r²SCAN", "starting_structure": "a calculated one from the Alexandria database"}, "values": {"band_gap_eV": 2.46, "gap_type": "between opposite spins", "valence_top_at": "Γ", "conduction_bottom_at": "zone-boundary point k = (0, 0, 0.5)", "least_direct_gap_eV": 3.18, "least_direct_gap_at": "zone-boundary point k = (1, 0, 0)", "band_gap_with_spin_orbit_eV": null}, "ground_state": {"method": "r²SCAN", "program": "dft", "energy_above_hull_meV_per_atom": 22, "band_gap_eV": 0.78, "magnetic_order": "ferrimagnetic"}, "notes_on_the_results": {"notes": ["The valence top is in the majority spin, and the conduction bottom in the other.", "HSE06's state is the lower of two that were found with the d or f orbitals filled differently, by 4 meV per atom.", "The remaining notes are on the crystal's structure and ground state.", "The crystal's relaxation began in space group P-3m1 with 15 atoms in the primitive cell, and didn't keep that symmetry."]}, "run_times": {"this_property": ["HSE06 single point with band energies, 2 runs (15 atoms, 36 k-points, bands at 3 k-points, spin-polarised): 7.2 to 7.4 min each on 16 vCPUs (Intel Xeon).", "PBEsol+U single point, 2 runs (15 atoms, 16 k-points, spin-polarised): 12 s to 1.8 min each on 4 vCPUs (Intel Xeon).", "PBEsol+U search for the lowest filling of the orbitals (15 atoms, 16 k-points, spin-polarised, light settings): 81 s on 4 vCPUs (Intel Xeon).", "Together these used 4.1 vCPU-hours."]}}